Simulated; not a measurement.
{"formula": "Na2AgF6", "space_group": "P2_1/c", "property": "band gap", "method": {"name": "HSE06, without phonons or spin–orbit coupling", "program": "dft", "known_error": "We have no test on such magnets, and in our tests on 44 magnetic insulators of 3d metals HSE06 missed the measured gap by 0.7 eV on average."}, "notes": ["Whether the gap is direct is judged in the zone of the magnetic cell, which is twice as large as the crystal's primitive cell and folds its bands.", "The remaining notes are on the crystal's structure and ground state.", "r²SCAN can choose the wrong magnetic order, or give one to a crystal that really has none."], "caution": "The crystal's structure or ground state is in some doubt; see the notes after the results.", "structure": {"cell": {"a": 5.716, "b": 5.689, "c": 8.85, "beta": 118.27}, "sites": [["Na", "4e", 0.3311, 0.0879, 0.7806], ["Ag", "2a", 0, 0, 0], ["F", "4e", 0.0505, 0.0828, 0.2226], ["F", "4e", 0.237, 0.7333, 0.0937], ["F", "4e", 0.3469, 0.1861, 0.0549]], "relaxed_in": "r²SCAN", "starting_structure": "a calculated one from the Alexandria database"}, "values": {"band_gap_eV": 2.36, "gap_type": "direct", "least_direct_gap_eV": 2.36, "sizes_of_the_largest_moments_within_atomic_spheres_μB": {"Ag": 0.38, "F": 0.23}}, "ground_state": {"method": "r²SCAN", "program": "dft", "energy_above_hull_meV_per_atom": 4, "band_gap_eV": 0.86, "magnetic_order": "antiferromagnetic", "kind_of_order_is_decided_in_this_method": false}, "notes_on_the_results": {"notes": ["The remaining notes are on the crystal's structure and ground state.", "Learned potentials relaxed some other structures of this formula and put them higher, and DFT didn't calculate them, so one may still be lower.", "The magnetic order is undecided, since the lowest states are too close to rank with confidence.", "The gap depends on the order: in r²SCAN and on the same k-points, another state, with a net moment of 1.0 μB per formula unit, has a gap that is 0.08 eV narrower."]}, "run_times": {"this_property": ["HSE06 single point with band energies (36 atoms, 18 k-points, bands at 7 k-points, spin-polarised): 60 s on 32 vCPUs (Intel Xeon)."]}}